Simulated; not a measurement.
{"material": "amorphous SiO₂/largely crystalline HfO₂ with an oxide layer of 75% Mo and 25% Pb", "family": "dipole layers between amorphous silica and largely crystalline hafnia", "design": {"dopant": "Mo", "codopant": "Pb", "share": 25}, "added_cations_1e14_per_cm2": {"Mo": 5.44, "Pb": 1.81}, "method": "Learned potentials made this structure. NEP89 quenched the two films, and PET-MAD relaxed them, and then, with every mass set to 25 u, melted the middle of the stack at 5000 K, held it at 3200 K for 4.5 ps, cooled it to 1400 K in 9 ps and then to 100 K, and relaxed it. r²SCAN at 500 eV (PAW, Γ point, dipole correction) then relaxed it for up to 12 steps, towards 0.12 eV/Å. Atoms tagged 0 stayed where the potentials put them, and those tagged 2 moved as one body. The undoped stacks' and crystalline oxides' values were calculated beforehand in the DFT code, with the same PAW files. A threshold shift is the vacuum step of a blank, which is the same stack with a layer of HfO₂, less this stack's.", "check_against_measurements": "This method missed its check: for six elements, differences between mean shifts were 0.32 V off, where 0.25 was allowed and predicting no change gives 0.44. That supports a large change's direction, and not its size. The other quantities are unchecked. No measured shift was compared for Mo. No measured shift was compared for Pb.", "limits": "There is no silicon channel, gate metal or fixed charge, and the layer was put at the interface by hand. The potentials have no explicit long-range electrostatics. PET-MAD's energies favour large dipoles more than r²SCAN's do, so it probably exaggerates differences between layers. The slab's free faces can set its gap. The melt's height is fixed by an assumed volume for each oxide, which the added thickness mostly repeats.", "note": "This is one small glass. Its step scatters from glass to glass by 0.6 to 1.2 V, depending on the layer, so only the mean of many is a prediction. A state's shares are as the DFT code divides it among the atoms, and another division would give other shares.", "zero_of_the_shifts": "The blank only adds HfO₂ to HfO₂, which should shift nothing, yet its vacuum step lies 0.26 ± 0.05 V from that of the stack with no layer, for an unknown cause. So the zero of these shifts is unsure by about that much, and those from the blank were mostly more negative than the measured ones.", "threshold_shift_of_all_cells_V": {"mean": -0.467, "standard_error": 0.072, "cells": 124, "mean_from_the_stack_with_no_layer": -0.209}, "r2SCAN": {"vacuum_step_hafnia_less_silica_eV": -1.226, "slab_gap_eV": 2.747, "highest_filled_state_shares": {"O": 0.94, "Si": 0.0, "Hf": 0.06, "Pb": 0.0, "Mo": 0.0}, "lowest_empty_state_shares": {"O": 0.39, "Si": 0.0, "Hf": 0.02, "Pb": 0.04, "Mo": 0.55}, "threshold_shift_V": -0.143, "largest_force_left_eV_per_angstrom": 0.336, "dopants": {"Mo": {"effective_coordination_number": 4.02, "oxygen_bond_angstrom": 1.785, "share_of_its_oxygens_on_Si": 0.19, "share_of_its_oxygens_on_Hf": 0.42}, "Pb": {"effective_coordination_number": 5.22, "oxygen_bond_angstrom": 2.463, "share_of_its_oxygens_on_Si": 0.0, "share_of_its_oxygens_on_Hf": 0.27}}, "Si_O_Si_bridges": 45, "oxygens_on_one_Si": 6, "O_O_bonds": 0}, "structure_from_the_learned_potentials": {"cell_angstrom": [10.5, 10.5, 31.0], "elements": "O O Si O O O O Si Si O O Si O O O Si O O Si Si Si O O Si O O O Si O O Si Si O O O O O Si Si O O O Si Si O O Si O O Si O O O O O O O O O Si O Si Si O O O O Si Si O O Si Hf O O O Hf Hf O O O Hf O Hf O Hf Hf O O Hf Hf O O O O Hf O O O O Hf Hf O Hf Hf O O O O O O O O O Hf Hf Hf Hf O O O O O Hf O O Hf O O O O Hf O O O Hf Hf O O O Hf O O O O O O O O Pb O O O O Mo Mo O O O O Mo O O Mo Mo O Pb O O Mo O O", "tags": "1000101110101100011011011111001100111011010100010001010111100101000010001122121211112122222221222112121221121122111212221221111111121222112212211111111111111111111111111111", "positions_angstrom": [[9.776, 4.74, 15.916], [0.514, 7.755, 8.254], [7.578, 5.099, 6.292], [5.448, 2.96, 7.646], [10.246, 10.264, 11.137], [6.96, 9.418, 6.075], [9.604, 8.046, 12.217], [8.114, 2.729, 12.394], [3.43, 0.058, 9.7], [1.35, 4.02, 5.708], [1.161, 9.589, 13.154], [0.034, 3.964, 6.692], [5.77, 1.421, 10.787], [3.814, 9.046, 13.003], [3.249, 5.728, 5.938], [6.077, 6.374, 8.546], [7.47, 6.648, 5.718], [9.774, 6.385, 9.927], [9.068, 0.579, 10.422], [3.808, 7.034, 6.702], [5.485, 2.937, 11.208], [6.961, 3.509, 11.563], [5.039, 7.69, 5.874], [7.539, 0.194, 14.002], [0.532, 5.982, 12.114], [7.675, 10.216, 10.59], [8.966, 1.975, 11.251], [6.545, 6.316, 11.678], [6.71, 7.757, 7.979], [0.316, 5.029, 7.884], [6.232, 0.123, 9.952], [2.458, 9.372, 12.174], [4.504, 6.445, 8.076], [2.979, 3.756, 7.779], [7.449, 1.755, 13.528], [2.755, 0.131, 11.184], [8.138, 6.024, 11.931], [4.164, 3.02, 8.603], [9.598, 6.59, 11.529], [9.02, 10.169, 13.546], [4.05, 3.232, 5.455], [1.868, 5.964, 9.819], [5.555, 2.891, 6.04], [10.129, 9.519, 12.57], [9.461, 0.794, 8.886], [3.743, 1.508, 9.012], [9.966, 0.881, 7.357], [4.858, 9.743, 9.907], [0.534, 10.145, 7.044], [2.902, 4.169, 6.188], [2.411, 9.718, 8.784], [6.221, 6.18, 10.109], [6.595, 4.036, 5.528], [3.876, 1.982, 16.76], [0.008, 2.388, 7.08], [5.511, 7.885, 14.596], [6.263, 10.039, 13.256], [5.624, 5.386, 12.587], [2.034, 8.09, 11.27], [0.559, 6.25, 8.895], [9.084, 4.483, 6.127], [5.39, 8.701, 13.172], [1.488, 8.949, 7.698], [4.671, 3.695, 10.008], [8.576, 0.774, 6.547], [6.12, 1.372, 5.865], [6.996, 5.216, 7.828], [7.029, 0.372, 6.801], [1.93, 6.475, 11.368], [2.605, 8.134, 6.812], [6.599, 0.377, 8.426], [6.583, 7.89, 6.355], [6.86, 2.157, 20.062], [5.478, 9.003, 21.661], [6.48, 5.56, 25.536], [1.561, 0.312, 23.73], [9.452, 3.666, 21.45], [2.672, 9.059, 24.012], [2.978, 3.912, 19.801], [9.338, 3.81, 23.532], [8.381, 5.497, 21.889], [4.319, 3.876, 21.405], [1.247, 5.647, 18.243], [1.643, 2.229, 20.265], [4.038, 2.062, 25.501], [4.24, 0.169, 21.42], [0.086, 0.308, 25.118], [4.091, 0.312, 23.536], [9.287, 2.061, 25.492], [2.675, 2.061, 24.021], [7.922, 5.559, 24.009], [9.285, 5.564, 25.488], [6.482, 9.055, 25.537], [8.253, 0.586, 19.691], [1.229, 2.06, 25.545], [5.337, 0.306, 25.122], [4.089, 3.809, 23.537], [3.012, 9.051, 21.845], [5.701, 3.993, 19.734], [6.808, 3.807, 23.73], [6.956, 5.587, 20.361], [5.336, 7.306, 25.115], [2.992, 5.506, 21.903], [5.336, 3.808, 25.122], [7.924, 2.058, 24.014], [0.117, 9.143, 21.502], [8.259, 7.237, 19.977], [1.559, 3.81, 23.731], [0.8, 8.407, 18.549], [5.564, 5.532, 21.795], [9.336, 7.308, 23.525], [6.808, 0.308, 23.727], [2.346, 10.456, 17.319], [3.103, 6.872, 19.748], [4.418, 0.509, 18.099], [0.084, 3.809, 25.12], [7.9, 0.345, 17.428], [2.672, 5.561, 24.015], [1.228, 5.562, 25.539], [9.34, 0.313, 23.53], [8.156, 3.802, 19.9], [4.086, 7.307, 23.531], [6.481, 2.056, 25.541], [6.879, 8.879, 20.073], [0.155, 1.959, 21.662], [5.438, 6.511, 17.184], [9.536, 0.275, 21.36], [3.208, 0.859, 19.665], [8.114, 2.063, 21.843], [5.735, 7.204, 19.904], [5.525, 10.499, 19.751], [0.083, 7.309, 25.112], [8.107, 9.16, 21.788], [1.555, 7.31, 23.72], [4.038, 9.057, 25.487], [7.922, 9.058, 24.007], [9.589, 7.514, 21.464], [9.889, 10.351, 17.17], [6.806, 7.309, 23.72], [1.23, 9.056, 25.537], [4.252, 7.33, 21.432], [9.288, 9.06, 25.482], [4.037, 5.562, 25.492], [7.243, 9.19, 18.108], [2.901, 2.128, 21.884], [7.32, 0.003, 15.564], [7.047, 4.268, 15.636], [1.166, 2.309, 18.132], [6.114, 7.841, 12.033], [1.25, 5.765, 15.143], [4.714, 9.295, 17.095], [4.537, 2.974, 12.544], [2.283, 4.158, 13.603], [0.521, 0.448, 19.743], [0.823, 10.049, 18.176], [4.677, 7.728, 16.237], [8.732, 2.199, 16.312], [3.024, 7.317, 16.029], [6.294, 1.65, 18.024], [8.99, 3.664, 13.408], [8.613, 3.611, 15.295], [1.161, 1.851, 15.295], [5.405, 2.041, 21.429], [1.841, 5.58, 19.819], [3.949, 4.61, 13.266], [0.578, 3.988, 20.346], [5.19, 4.059, 17.166], [0.589, 6.394, 20.867], [4.426, 4.967, 14.883], [2.059, 2.446, 16.6], [3.229, 6.038, 12.193], [2.306, 4.175, 16.369]]}, "structure_after_r2SCAN": {"cell_angstrom": [10.5, 10.5, 31.0], "elements": "O O Si O O O O Si Si O O Si O O O Si O O Si Si Si O O Si O O O Si O O Si Si O O O O O Si Si O O O Si Si O O Si O O Si O O O O O O O O O Si O Si Si O O O O Si Si O O Si Hf O O O Hf Hf O O O Hf O Hf O Hf Hf O O Hf Hf O O O O Hf O O O O Hf Hf O Hf Hf O O O O O O O O O Hf Hf Hf Hf O O O O O Hf O O Hf O O O O Hf O O O Hf Hf O O O Hf O O O O O O O O Pb O O O O Mo Mo O O O O Mo O O Mo Mo O Pb O O Mo O O", "tags": "1000101110101100011011011111001100111011010100010001010111100101000010001122121211112122222221222112121221121122111212221221111111121222112212211111111111111111111111111111", "positions_angstrom": [[9.981, 4.808, 15.795], [0.514, 7.755, 8.254], [7.578, 5.099, 6.292], [5.448, 2.96, 7.646], [10.257, 10.216, 11.114], [6.96, 9.418, 6.075], [9.633, 8.023, 12.237], [8.155, 2.713, 12.357], [3.436, 0.053, 9.699], [1.35, 4.02, 5.708], [1.19, 9.586, 13.15], [0.034, 3.964, 6.692], [5.781, 1.404, 10.793], [3.845, 9.048, 13.03], [3.249, 5.728, 5.938], [6.077, 6.374, 8.546], [7.47, 6.648, 5.718], [9.779, 6.382, 9.928], [9.073, 0.531, 10.412], [3.808, 7.034, 6.702], [5.498, 2.929, 11.198], [6.984, 3.481, 11.55], [5.039, 7.69, 5.874], [7.602, 0.216, 14.028], [0.557, 5.962, 12.092], [7.676, 10.177, 10.581], [8.981, 1.932, 11.222], [6.557, 6.327, 11.691], [6.71, 7.757, 7.979], [0.316, 5.029, 7.884], [6.236, 0.11, 9.949], [2.494, 9.356, 12.182], [4.504, 6.445, 8.076], [2.979, 3.756, 7.779], [7.525, 1.771, 13.532], [2.776, 0.114, 11.188], [8.15, 6.03, 11.925], [4.164, 3.02, 8.603], [9.624, 6.57, 11.536], [9.058, 10.166, 13.532], [4.05, 3.232, 5.455], [1.877, 5.972, 9.798], [5.555, 2.891, 6.04], [10.162, 9.496, 12.562], [9.461, 0.794, 8.886], [3.743, 1.508, 9.012], [9.966, 0.881, 7.357], [4.862, 9.733, 9.896], [0.534, 10.145, 7.044], [2.902, 4.169, 6.188], [2.411, 9.718, 8.784], [6.228, 6.242, 10.116], [6.595, 4.036, 5.528], [4.285, 1.994, 16.666], [0.008, 2.388, 7.08], [5.508, 7.992, 14.728], [6.289, 10.069, 13.333], [5.656, 5.341, 12.55], [2.086, 8.061, 11.298], [0.559, 6.25, 8.895], [9.084, 4.483, 6.127], [5.416, 8.729, 13.256], [1.488, 8.949, 7.698], [4.699, 3.694, 9.994], [8.576, 0.774, 6.547], [6.12, 1.372, 5.865], [6.996, 5.216, 7.828], [7.029, 0.372, 6.801], [1.955, 6.442, 11.364], [2.605, 8.134, 6.812], [6.599, 0.377, 8.426], [6.583, 7.89, 6.355], [7.062, 2.139, 20.017], [5.649, 8.985, 21.504], [6.654, 5.556, 25.427], [1.735, 0.308, 23.621], [9.64, 3.658, 21.334], [2.846, 9.055, 23.903], [3.163, 3.911, 19.687], [9.512, 3.806, 23.422], [8.548, 5.495, 21.781], [4.509, 3.861, 21.313], [1.386, 5.616, 18.148], [1.852, 2.197, 20.141], [4.212, 2.058, 25.391], [4.482, 0.203, 21.333], [0.26, 0.304, 25.008], [4.265, 0.308, 23.427], [9.461, 2.057, 25.382], [2.849, 2.057, 23.912], [8.096, 5.555, 23.899], [9.459, 5.56, 25.378], [6.656, 9.051, 25.427], [8.67, 0.778, 19.531], [1.403, 2.056, 25.435], [5.511, 0.302, 25.012], [4.263, 3.805, 23.428], [3.209, 9.069, 21.732], [5.883, 3.934, 19.688], [6.982, 3.803, 23.62], [7.123, 5.56, 20.25], [5.509, 7.303, 25.005], [3.132, 5.49, 21.777], [5.51, 3.804, 25.013], [8.098, 2.055, 23.905], [0.302, 9.085, 21.412], [8.421, 7.211, 19.86], [1.732, 3.806, 23.622], [1.374, 8.435, 18.245], [5.724, 5.545, 21.68], [9.51, 7.304, 23.416], [6.982, 0.304, 23.618], [2.726, 10.591, 17.094], [3.244, 6.849, 19.645], [4.826, 0.543, 18.023], [0.257, 3.805, 25.01], [8.274, 0.455, 17.396], [2.846, 5.557, 23.905], [1.402, 5.558, 25.429], [9.514, 0.309, 23.42], [8.356, 3.821, 19.807], [4.26, 7.303, 23.421], [6.655, 2.052, 25.431], [7.057, 8.818, 19.948], [0.358, 1.938, 21.525], [6.48, 6.543, 17.074], [9.778, 0.257, 21.24], [3.552, 0.885, 19.528], [8.32, 2.055, 21.751], [5.873, 7.183, 19.759], [5.934, 10.668, 19.773], [0.257, 7.305, 25.002], [8.286, 9.171, 21.629], [1.729, 7.306, 23.61], [4.212, 9.053, 25.377], [8.096, 9.054, 23.897], [9.74, 7.487, 21.363], [10.243, 10.305, 17.099], [6.98, 7.305, 23.61], [1.404, 9.052, 25.427], [4.4, 7.34, 21.315], [9.461, 9.056, 25.373], [4.21, 5.558, 25.383], [7.555, 9.305, 18.066], [3.087, 2.106, 21.762], [7.465, 0.059, 15.605], [7.282, 4.123, 15.618], [1.374, 2.126, 18.006], [6.138, 7.834, 12.147], [1.561, 5.892, 15.741], [4.97, 9.117, 17.486], [4.505, 2.946, 12.502], [2.346, 4.252, 13.762], [0.898, 0.308, 19.693], [1.232, 10.103, 18.036], [5.25, 7.615, 16.518], [9.148, 2.16, 16.126], [3.792, 6.722, 16.671], [6.633, 1.702, 17.938], [9.11, 3.652, 13.298], [8.875, 3.613, 15.191], [1.592, 1.784, 15.126], [5.611, 2.066, 21.444], [2.015, 5.545, 19.744], [3.978, 4.574, 13.271], [0.779, 3.94, 20.225], [5.342, 4.134, 17.039], [0.729, 6.343, 20.759], [4.638, 4.852, 14.853], [2.401, 2.27, 16.522], [3.271, 5.948, 12.12], [2.591, 4.026, 16.447]]}, "run_times": ["melt and quench of 2 cells with the learned potential PET-MAD, 64 runs (172 atoms): 2,298 to 9,386 s each on 4 vCPUs (AMD EPYC, Intel Xeon).", "r²SCAN relaxation, 128 runs (172 atoms): 112 to 1,208 s each on 16 vCPUs (AMD EPYC, Intel Xeon).", "HSE06 single point, 4 runs (172 atoms): 526 to 946 s each on 16 vCPUs (AMD EPYC, Intel Xeon)."]}